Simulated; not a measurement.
{"formula": "Zr3Ti2Ir3", "space_group": "P6_3/mcm", "property": "relaxed structure and formation energy", "method": {"name": "r²SCAN", "program": "dft", "known_error": "On alloys and other crystals with few anions or none in our tests, it missed measured formation enthalpies by 0.05 eV per atom and volumes by 1.5% on average. Its competing phases and elements may have used any of our builds. Put on one zero, their energies agreed within 0.13 meV per atom in nine of ten, but about one magnetic run in fifty ended in another state."}, "notes": ["A learned potential took the relaxation's first steps, and DFT finished it. No distortion of lower symmetry was looked for, except any that an order of spins or orbitals brings, so the crystal may be unstable against one.", "The values with spin–orbit coupling rest on a further run, with no atom moved and the spins started along c. All the others leave it out.", "The hull is built from a list of measured and predicted phases of these elements, in the same method. Most of those were relaxed by a learned potential and then loosely by DFT, which in a few left the potential's cell as it was.", "In our tests the cohesive energies of 22 transition metals missed by 0.4 eV per atom on average, and a compound carries its elements' errors in proportion.", "The states at the Fermi level are averaged over about 0.1 eV.", "The formation energy is relative to ω-Zr (lower in r²SCAN than its usual form), ω-Ti (lower in r²SCAN than its usual form) and fcc Ir.", "Our list of phases has no other structure of this formula, so none was compared."], "caution": "Some of these results are doubtful; see the notes after them.", "structure": {"cell": {"a": 7.897, "c": 5.285}, "sites": [["Zr", "6g", 0.2477, 0, 0.25], ["Ti", "4d", "1/3", "2/3", 0], ["Ir", "6g", 0.5944, 0, 0.25]], "relaxed_in": "r²SCAN", "before_relaxation": {"source": "a guess, made by putting other elements into another crystal's structure, and relaxing or resizing it with learned potentials", "space_group": "P6_3/mcm", "cell": {"a": 7.932, "c": 5.229}, "sites": [["Zr", "6g", 0.2448, 0, 0.25], ["Ti", "4d", "1/3", "2/3", 0], ["Ir", "6g", 0.595, 0, 0.25]]}}, "values": {"formation_energy_eV_per_atom": -0.869, "energy_above_hull_meV_per_atom": 1, "cohesive_energy_eV_per_atom": 6.85, "band_gap_eV": 0.0, "states_at_fermi_level_per_eV_per_atom": 0.82, "unenhanced_sommerfeld_coefficient_mJ_per_K2_per_mol_of_atoms": 1.94, "density_g_per_cm3": 11.01, "volume_Å3_per_atom": 17.84, "magnetic_order": "antiferromagnetic", "kind_of_order_is_decided_in_this_method": false, "net_moment_μB_per_formula_unit": 0.0, "formation_energy_with_spin_orbit_eV_per_atom": -0.875, "band_gap_with_spin_orbit_eV": 0.0, "states_at_fermi_level_with_spin_orbit_per_eV_per_atom": 0.83, "dimensions_of_bonding": 3, "is_polar": false, "nearest_neighbours_Å": {"Ti–Ti": 2.64, "Zr–Ir": 2.74}, "neighbours": {"Zr": "5 Ir (1 at 2.74, 2 at 2.80 and 2 at 2.92 Å), 6 Zr (4 at 3.29 and 2 at 3.39 Å) and 4 Ti at 3.30 Å", "Ti": "2 Ti at 2.64 Å, 6 Ir at 2.74 Å and 6 Zr at 3.30 Å", "Ir": "5 Zr (1 at 2.74, 2 at 2.80 and 2 at 2.92 Å), 4 Ti at 2.74 Å and 2 Ir at 3.03 Å"}, "lowest_mixture_of_other_formulas": [{"formula": "ZrTiIr", "space_group": "Imma", "share_of_atoms": 0.75, "formation_energy_eV_per_atom": -0.837, "structure_is_from": "Alexandria"}, {"formula": "ZrIr", "space_group": "Cmcm", "share_of_atoms": 0.25, "formation_energy_eV_per_atom": -0.972, "structure_is_from": "the Materials Project"}], "energy_above_that_mixture_meV_per_atom": 1}, "notes_on_the_results": {"notes": ["The relaxed crystal is itself among the listed phases, one built by analogy with a form of Zr₃Ti₂Ge₃.", "The magnetic order is undecided, since the lowest states are too close to rank with confidence. DFT often gives a metal weak moments that the real one lacks, so this one's may not be real."]}, "run_times": {"relaxation_and_ground_state": ["The learned potential PET-MAD, first guess at the structure, which DFT may not use (16 atoms): 7 s on 4 vCPUs (Intel Xeon).", "r²SCAN single point, 5 runs (16 atoms): from 15 s (200 k-points, light settings) to 42 s (200 k-points, spin-polarised, light settings) on 4 vCPUs (AMD EPYC), summing to 2.4 min.", "r²SCAN single point, 13 runs (spin-polarised): from 12 s (16 atoms, 288 k-points, light settings) to 90 s (32 atoms, 144 k-points, light settings) on 16 vCPUs (AMD EPYC), summing to 10 min.", "r²SCAN relaxation (16 atoms, 175 k-points, spin-polarised, 6 steps): 26 s on 16 vCPUs (AMD EPYC).", "r²SCAN single point with band energies (16 atoms, 490 k-points, bands at 104 k-points, spin-polarised): 38 s on 16 vCPUs (AMD EPYC).", "r²SCAN single point with density of states (16 atoms, 96 k-points, 768-point k-mesh for the density of states, spin-polarised): 27 s on 16 vCPUs (AMD EPYC).", "r²SCAN+SOC single point with density of states (16 atoms, 96 k-points, 768-point k-mesh for the density of states): 91 s on 16 vCPUs (AMD EPYC).", "Together these used 3.6 vCPU-hours."]}}